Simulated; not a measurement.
{"what": "the Si 2p and O 1s XPS lines at a defect", "defect": "a vacancy of O", "place": "5.7 Å into the amorphous HfSiO₄ from interface 2, the lower (001) face of Si under HfSiO₄", "stack": "HfSiO₄ on Si(001)", "series": ["XPS lines: the O vacancy in a stack of HfSiO₄ on Si(001), by its depth at interface 2, the lower (001) face of Si under HfSiO₄"], "model": "The clean cell has 234 atoms and is 10.9 × 10.9 Å in the plane. It repeats 17 Å of Si and 16 Å of amorphous HfSiO₄, with no vacuum. The cell is a periodic stack of 17 Å of Si(001), at its own r²SCAN lattice in the plane, and 16 Å of amorphous HfSiO₄, of about 5.5 g/cm³. The channel's two faces have 24 Si–O and 4 Si–H bonds, and 2 Si–Si between their own atoms. The film has just enough oxygen to close every shell. The learned potentials NEP89 and PET-MAD melted the film and cooled it over about 160 ps, with restraints that kept the faces' chosen bonds, the layers and a small dipole, and kept it from crystallising. It was chosen from several such quenches for a clean gap and a weak field in the channel, in r²SCAN. r²SCAN made and undid 24 defects in it, to let it settle, and relaxed its atoms and its period. A real interface has many local structures, and this is only one model.", "method": "XPS binding energies by ΔSCF in VASP 6.6.1, with plane waves to 420 eV and PAW potentials, in the screened hybrid HSE06, the meta-GGA r²SCAN and the GGA PBEsol, each self-consistent. A binding energy is the total energy with one core electron taken from one atom, less the ground state's, with the atoms held. The valence electrons relax about the hole. The hole is spherical and has no spin, and the other core electrons are frozen, so there are no multiplets, spin–orbit splittings, satellites or widths. The structures were relaxed beforehand in our DFT code's HSE06. The runs have the one k-point (¼, ¼, ¼). The electron leaves the cell, and the hole's periodic images are removed by this study's own solution of Komsa and Pasquarello's model, with the layers' calculated optical permittivities. That leaves a lone hole at its nearest interface, with the thick layer on each side going on for ever, and with any layer of under 8.5 Å between them as it is. No layer has free carriers. The defect has the lowest form that a search found near its site, from starts that were built by rule or proposed by learned potentials. It's named as it was built, and its bonds show what it became. Only a few of the added and near atoms have a hole. Most near ones were picked for a bond to an added atom or for the largest change of their potential in our DFT code, so they aren't typical. Each charge has the spin that a search for lower electronic states found in our DFT code, and keeps it with the hole. Of the charges that stayed at the defect, those given are up to three that HSE06 has lowest as the Fermi level crosses the gap of Si, with the one at its top, and the neutral one of a bare O vacancy. None under −4 was tried, and those over +4 only for some impurities and added protons. The defect's own images are removed by that model too, with static permittivities, and its cell is lined up with the clean stack at the far atoms. The PAW files are H, Hf_sv_GW, O and Si_GW. VASP's warning from BRMIX comes once, as a charged cell's run starts from neutral atoms' densities, and is harmless there. Where mixing didn't settle, a run went on by direct minimisation, and any error from FEXCP is that first try's.", "known_errors": "Against measurements, this study's HSE06 values (r²SCAN's at metals) were off on average by 0.32 eV (28.4%) in 55 shifts of atoms at interfaces or defects (with the right sign in 50 of the 51 of 0.3 eV or more), 0.33 eV (12.1%) in 16 shifts between layers (with the right sign in 16 of the 16 of 0.3 eV or more) and 0.42 eV (42% of a typical shift of 1 eV) in 38 lines counted from another element's or from a metal's Fermi level. Our marks are 25% with nine right signs in ten for each of the first two groups, and 0.5 eV for the third. By those, the first misses. Without GeO₂'s values, whose miss led us to change Ge's PAW file, the first group was 0.29 eV (26.6%) off, and the first misses. 49 more measured values have no calculated one. A measured peak's assignment to a bonding is itself often inferred, and some were measured on another shell, as Ga's and Ge's 3d. Of the shifts in the first two groups, Si's 36 were 0.20 eV (10.8%) off; O's 12 were 0.50 eV (32.1%) off. As a test of the frozen core, HSE06's shifts between gas molecules were set against all-electron ΔSCF in PySCF: Si 2p was, on average over 5 shifts, 0.26 eV (12%) too large; O 1s was, on average over 15 shifts, 0.02 eV (1%) off. In r²SCAN, a cell of twice the area moved six shifts in three clean stacks by up to 0.04 eV (4% of a shift of 1 eV), and a 4 × 4 mesh of k-points by up to 0.01. A shift between two layers includes this model's interface dipole. Its error can only be judged from the band offsets, which have the functional's own error too. Over this study's defects the size checks average 0.02, 0.03 and 0.07 eV at charges 0, ±1 and ±2 (about 9, 3 and 6% of the initial-state changes), though far-reaching forms have none. At ±3 and ±4, where few have one, the correction for the defect's images averages 0.4 eV (25%). No higher charge has one, so those are the least sure. ", "conventions": "A shift is positive where the binding energy is higher, and counts from a layer's mean line in the clean stack: Si 2p from that of the Si and O 1s from that of the amorphous HfSiO₄. A mean line is that of the layer's regular inner atoms, with their mean initial state and the mean screening of up to three of them. A shift's initial-state part is that of the core's Kohn–Sham level in the ground state, and its final-state part is the rest, which comes from how the hole is screened. Each binding energy is calculated as a difference from the same line in a gas, and put on an absolute scale by the measured Si 2p at 107.3 eV in SiH₄ (as given in Ozaki, arXiv:1607.05544, 2016) and O 1s at 539.9 eV in H₂O (as given in Huang, J. Chem. Theory Comput., 20, 7990, 2024). A shift uses no measured value. The valence edge of Si is its bulk's, at the layer's middle in the clean stack, in each functional's own bands, and a crystal's includes spin–orbit coupling. Its distance from this cell's last filled level is our DFT code's, with r²SCAN's for PBEsol. A measurement from the Fermi level is higher by that level's height over the edge. An IAO charge is an atom's charge in our DFT code's intrinsic atomic orbitals, in HSE06, without the hole. Atoms keep their numbers in the clean stack. A depth counts from the plane that divides two layers, which an interface's own atoms can lie on either side of. Interface 1 is the upper (001) face of Si under HfSiO₄. Interface 2 is the lower (001) face of Si under HfSiO₄. Added atoms follow the last. A change is an atom's binding energy with the defect, less its own in the clean stack. Places in Å count from the defect's centre, with z across the layers. A size check is what a cell of twice the area, relaxed again, would add to a line's initial-state part, going by the potential at that atom in our DFT code's HSE06. The values don't include it.", "mean_lines_of_the_clean_stack": [{"line": "Si 2p", "layer": "Si", "inner_atoms": 71, "of_which_a_hole_counts_in_the_mean": 1, "shift_eV": "the zero", "Si 2p binding energy from the valence edge of Si, eV": {"HSE06": 99.15, "r²SCAN": 99.3, "PBEsol": 99.62}, "standard_deviation_of_their_initial_state_shifts_in_PBEsol_eV": 0.08, "slope_of_the_layer's_initial_state_shifts_along_z_in_PBEsol_eV_per_nm": 0.09, "part of the line that is screening by the other layers, in the continuum model, eV": 0.02}, {"line": "Si 2p", "layer": "amorphous HfSiO₄", "inner_atoms": 17, "of_which_a_hole_counts_in_the_mean": 3, "shift_eV": {"HSE06": 3.39, "r²SCAN": 3.46, "PBEsol": 3.1}, "Si 2p binding energy from the valence edge of Si, eV": {"HSE06": 102.54, "r²SCAN": 102.76, "PBEsol": 102.71}, "standard_deviation_of_their_initial_state_shifts_in_PBEsol_eV": 0.26, "slope_of_the_layer's_initial_state_shifts_along_z_in_PBEsol_eV_per_nm": 0.19, "part of the line that is screening by the other layers, in the continuum model, eV": -0.15}, {"line": "O 1s", "layer": "amorphous HfSiO₄", "inner_atoms": 56, "of_which_a_hole_counts_in_the_mean": 3, "shift_eV": "the zero", "O 1s binding energy from the valence edge of Si, eV": {"HSE06": 531.21, "r²SCAN": 531.48, "PBEsol": 531.69}, "standard_deviation_of_their_initial_state_shifts_in_PBEsol_eV": 0.43, "slope_of_the_layer's_initial_state_shifts_along_z_in_PBEsol_eV_per_nm": 0.19, "part of the line that is screening by the other layers, in the continuum model, eV": -0.12}], "the_same_atoms_in_the_clean_stack": [{"atom": "Si141", "place": "6.1 Å into the amorphous HfSiO₄ from interface 2", "bonds_angstrom": {"O233": 1.603, "O151": 1.607, "O157": 1.618, "O128": 1.624}, "iao_charge": 1.75, "Si 2p shift, eV": {"HSE06": 3.12, "r²SCAN": 3.2, "PBEsol": 2.83}, "parts_of_PBEsol's_shift_eV": {"initial_state": 0.85, "final_state": 1.98}}, {"atom": "Si146", "place": "6.2 Å into the amorphous HfSiO₄ from interface 2", "bonds_angstrom": {"O150": 1.591, "O233": 1.595, "O194": 1.598, "O168": 1.626}, "iao_charge": 1.77, "Si 2p shift, eV": {"HSE06": 3.06, "r²SCAN": 3.14, "PBEsol": 2.79}, "parts_of_PBEsol's_shift_eV": {"initial_state": 0.86, "final_state": 1.93}}, {"atom": "O151", "place": "5.2 Å into the amorphous HfSiO₄ from interface 2", "bonds_angstrom": {"Si141": 1.607, "Hf145": 2.261, "Hf222": 2.322}, "bond_angles_degrees": [96, 113, 139], "iao_charge": -0.91, "O 1s shift, eV": {"HSE06": -0.61, "r²SCAN": -0.62, "PBEsol": -0.6}, "parts_of_PBEsol's_shift_eV": {"initial_state": -0.51, "final_state": -0.09}}], "with_the_defect": [{"charge": "0", "net_spin_moment_mu_B": 0, "Fermi levels at which our DFT code's HSE06 has it lowest of the charges that stayed at the defect, in eV over the valence edge of Si where that layer comes nearest, in a gap of 1.13 eV": [0.0, 1.13], "place": "5.7 Å into the amorphous HfSiO₄ from interface 2", "new_bonds_angstrom": {"Si141–Si146": 2.39}, "atoms_with_a_hole": [{"atom": "Si141", "which": "1.2 Å from the defect's centre", "place": "6.1 Å into the amorphous HfSiO₄ from interface 2", "bonds_angstrom": {"O151": 1.623, "O157": 1.634, "O128": 1.648, "Si146": 2.391}, "iao_charge": 1.32, "Si 2p shift, eV": {"HSE06": 2.55, "r²SCAN": 2.58, "PBEsol": 2.31}, "parts_of_PBEsol's_shift_eV": {"initial_state": 0.75, "final_state": 1.56}, "change_eV": {"HSE06": -0.57, "r²SCAN": -0.62, "PBEsol": -0.52}, "parts_of_PBEsol's_change_eV": {"initial_state": -0.1, "final_state": -0.42}, "size_check_eV": -0.01}, {"atom": "Si146", "which": "1.3 Å from the defect's centre", "place": "6.2 Å into the amorphous HfSiO₄ from interface 2", "bonds_angstrom": {"O150": 1.605, "O194": 1.631, "O168": 1.647, "Si141": 2.391}, "iao_charge": 1.31, "Si 2p shift, eV": {"HSE06": 2.52, "r²SCAN": 2.55, "PBEsol": 2.29}, "parts_of_PBEsol's_shift_eV": {"initial_state": 0.76, "final_state": 1.53}, "change_eV": {"HSE06": -0.53, "r²SCAN": -0.59, "PBEsol": -0.5}, "parts_of_PBEsol's_change_eV": {"initial_state": -0.09, "final_state": -0.41}, "size_check_eV": -0.01}, {"atom": "O151", "which": "2.2 Å from the defect's centre", "place": "5.3 Å into the amorphous HfSiO₄ from interface 2", "bonds_angstrom": {"Si141": 1.623, "Hf145": 2.213, "Hf222": 2.302}, "bond_angles_degrees": [98, 120, 140], "iao_charge": -0.89, "O 1s shift, eV": {"HSE06": -0.57, "r²SCAN": -0.58, "PBEsol": -0.55}, "parts_of_PBEsol's_shift_eV": {"initial_state": -0.29, "final_state": -0.26}, "change_eV": {"HSE06": 0.04, "r²SCAN": 0.04, "PBEsol": 0.05}, "parts_of_PBEsol's_change_eV": {"initial_state": 0.21, "final_state": -0.16}, "size_check_eV": -0.05}], "near_atoms_angstrom": {"Si141": [-0.4, -1.1, -0.42], "Si146": [0.7, 1.02, -0.52], "O151": [-1.78, -1.22, 0.44], "O168": [2.26, 0.64, -0.14], "O157": [0.61, -2.29, 0.06], "O194": [0.48, 2.47, 0.2], "O150": [0.54, 1.36, -2.08], "O128": [-1.05, -1.41, -1.9], "O180": [-1.47, 1.04, 1.96], "Hf145": [-1.75, -0.91, 2.63], "O188": [-0.27, -2.22, 2.54], "Si140": [0.66, -3.04, 1.52], "O234": [2.72, -0.51, 2.41], "Hf222": [-3.27, -1.25, -1.32], "Hf224": [3.24, 1.19, 1.59], "O167": [-4.02, -0.19, 0.19], "Hf155": [3.8, -0.47, -1.27]}, "PBEsol's initial-state changes of the near atoms' lines, with no hole, eV": {"Si141 2p": -0.1, "Si146 2p": -0.09, "O151 1s": 0.21, "O168 1s": -0.01, "O157 1s": -0.06, "O194 1s": -0.01, "O150 1s": -0.07, "O128 1s": -0.09, "O180 1s": 0.03, "Hf145 4f": -0.03, "O188 1s": -0.05, "Si140 2p": 0.0, "O234 1s": 0.09, "Hf222 4f": 0.08, "Hf224 4f": 0.02, "O167 1s": -0.03, "Hf155 4f": 0.01}}], "agreement_of_the_functionals_on_the_changes": {"margin": 0.1, "all methods": {"on_each_atom's_sign": {"agree": 2, "disagree": 0, "too_close_to_tell": 1}, "on_each_pair's_order": {"agree": 2, "disagree": 0, "too_close_to_tell": 1}}, "r²SCAN against HSE06": {"on_each_atom's_sign": {"agree": 2, "disagree": 0, "too_close_to_tell": 1}, "on_each_pair's_order": {"agree": 2, "disagree": 0, "too_close_to_tell": 1}, "mean_difference": -0.0367, "mean_absolute_difference_as_percent_of_the_mean_size": 9.6, "mean_absolute_difference_in_changes_between_atoms_as_percent_of_their_mean_size": 9.8}, "PBEsol against HSE06": {"on_each_atom's_sign": {"agree": 2, "disagree": 0, "too_close_to_tell": 1}, "on_each_pair's_order": {"agree": 2, "disagree": 0, "too_close_to_tell": 1}, "mean_difference": 0.03, "mean_absolute_difference_as_percent_of_the_mean_size": 7.9, "mean_absolute_difference_in_changes_between_atoms_as_percent_of_their_mean_size": 6.6}}, "median minutes for one hole on 32 CPUs, with each functional starting from the last one's orbitals": {"PBEsol": 4.7, "r²SCAN": 6.5, "HSE06": 27.7}, "run_times": ["single points of the ground state in VASP, in PBEsol, then r²SCAN, then HSE06, 2 runs (233 to 234 atoms): 3,002 to 3,234 s each on 32 vCPUs (AMD EPYC, Intel Xeon).", "single points with a core hole in VASP, in PBEsol, then r²SCAN, then HSE06, 13 runs (233 to 234 atoms): 1,469 to 5,360 s each on 32 vCPUs (AMD EPYC, Intel Xeon)."]}